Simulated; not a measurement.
{"film": "amorphous In–Ga–Zn oxide (In:Ga:Zn = 1:1:2)", "defect": "one added H", "method": "Plane-wave PAW DFT in VASP 6.6.1, with the potentials In_d, Ga_d_GW, Zn, O and H, at 450 eV, in a periodic amorphous cell of about 72 metal atoms, made self-consistent at the one k-point (¼, ¼, ¼). Each run begins with a rough one in PBEsol, which in a charged cell gives a BRMIX warning, as it starts from neutral atoms. Every run is a single point at a structure that r²SCAN relaxed in our DFT code, in a cell that a learned potential had quenched. A defect's structure is a minimum from a search about one site. It needn't be the lowest there, nor its charge the stable one. The cell has one defect for about 100 O, and a uniform background cancels any charge. Its O are matched to the perfect film's by the least movement, which also names any vacant site, and a distance from the defect is from the nearest of that site and its H. r²SCAN and LAK are meta-GGAs, and HSE06 is a screened hybrid. A quadrupole coupling, as NMR sees it, is C_Q = eQV_zz/h, where V_zz is the largest principal value in size of the electric field gradient at the nucleus, with the atoms at rest and no spin. η is that tensor's asymmetry, from 0 to 1, and near 1 the sign of C_Q means little. Q is 2.85783 for ²H, −25.58 for ¹⁷O, 772 for ¹¹⁵In, 107 for ⁷¹Ga and 122 for ⁶⁷Zn, in mb (Pyykkö, Mol. Phys. 116, 1328, 2018), the last good to 8%. The cores are frozen, so their polarisation is left out. The atoms described are any H, any hydroxyl's O, the nearest metal to any H on metal and, where electrons are trapped, the nearby metal or pair of metals whose spheres gain most s electrons in r²SCAN. Beside an H, those must also match the metals that hold the electrons in our DFT code. If that leaves no O or no metal, the most changed one is added, which is that within 4 Å whose 1s level the defect moves most, up or down. In, Ga and Zn count as bonded to O within 2.65, 2.35 and 2.5 Å, and to H within 2.45, 2.2 and 2.25, and H to O within 1.3.", "film's_making": "The film is modelled by 8 cubic, periodic and stoichiometric cells of 162 atoms, with no surface and no hydrogen of their own. A learned potential cooled each from a melt, at 30 K/ps from 1,900 to 700 K, at no pressure. Most compositions were cooled more slowly, but those like this one then tend to crystallise. r²SCAN relaxed the cells to zero pressure, though a cube keeps a shear stress of about 1 GPa, and aged them: it put a vacancy (neutral, and +2) or a proton at each O, or a hydride beside each metal atom, relaxed, undid that and relaxed again, and kept any form that was over 0.04 eV lower with no O–O or metal–metal bond. A wider search can still find lower ones. A sputtered or ALD film isn't made so, and its structure may differ.", "known_errors": "Against PySCF's r²SCAN with all electrons in 11 small molecules, the gradients at In, Ga and Zn were on average 10 to 12% too small with the usual potentials, and 2 to 4% with semicore ones, which free the next s and p shells. With either they were about 4% too small at O, and 3% too large at H. In four cells of amorphous InGaZnO₄, semicore potentials raised In's by 10%, Ga's by 9% and Zn's by 4%. No value here is corrected for that. In five defects' cells with the usual potentials, a cutoff of 600 eV or four k-points moved an element's in r²SCAN by under 1% on average. No larger cell was tried, and no second code has repeated a film.", "lab_check": "Against seven measured couplings of Zn, Ga and O in crystalline oxides and hydroxides, r²SCAN's median miss was 20%, which misses our bar of 15%, LAK's 20% and HSE06's 18%. r²SCAN's were 20 to 26% too small at three Ga, 43% at the one Zn, and up to 17% too large at three O. With semicore potentials, which we tried afterwards, its median miss was 18%. We found none at In or H, or in a film.", "series": "Quadrupole couplings: added H atoms in amorphous In–Ga–Zn oxide (In:Ga:Zn = 1:1:2)", "cell": {"name": "cell 4, site 107", "atoms_with_no_defect": "In18 Ga18 Zn36 O90", "side_Å": 12.73, "film's_density_g/cm³": 5.67}, "charge": "+1", "hydrogen_is": "a hydroxyl", "atoms_within_4_Å_of_the_defect_or_described_below,_by_their_numbers_in_this_cell,_xyz_in_Å": "H 162: 0.00 0.00 0.00; O 112: 0.53 0.42 -0.69; Zn 64: -2.50 -0.06 -0.01; O 88: -1.82 -1.86 0.19; Zn 43: 1.70 2.03 0.10; In 13: -0.38 0.37 -2.67; O 132: 1.31 -2.41 0.05; O 105: 0.05 0.93 2.59; O 92: -2.05 1.85 0.21; In 16: 2.29 -1.06 -1.27; Ga 23: -0.35 -2.81 0.71; Zn 62: -0.66 2.49 1.65; O 93: -2.49 -0.10 -2.07; O 144: 0.83 -1.39 -2.82; O 73: 3.14 0.83 -0.70; O 107: 0.40 3.39 0.30; O 86: 2.72 1.80 1.84; Ga 24: 1.84 0.93 3.20; O 115: -1.45 2.27 -2.80; In 11: -0.95 3.57 -1.27", "about_this_form": ["The film doesn't go back once this defect is undone, so its changes include a lasting rearrangement."], "nuclei": [{"nucleus": "²H of atom 162", "is": "a hydroxyl's H", "neighbours_(and_how_many_O_each_metal_has)": "nearest O at 0.967 and 2.61 Å; its O has Zn at 2.14 Å (5 O), In at 2.18 Å (6 O), In at 2.37 Å (6 O)", "C_Q_MHz": {"r²SCAN": 0.302, "LAK": 0.302, "HSE06": 0.303}, "η": {"r²SCAN": 0.03, "LAK": 0.03, "HSE06": 0.03}}, {"nucleus": "¹⁷O of atom 112", "is": "a hydroxyl's O", "neighbours_(and_how_many_O_each_metal_has)": "Zn at 2.14 Å (5 O), In at 2.18 Å (6 O), In at 2.37 Å (6 O); H at 0.967 Å", "from_the_defect_Å": 0.97, "in_the_perfect_film": "Zn at 2.03 Å (4 O), Zn at 2.11 Å (4 O), In at 2.11 Å (6 O), In at 2.32 Å (6 O)", "moved_from_there_Å": 0.18, "in_the_perfect_film_in_r²SCAN": {"C_Q_MHz": 2.13, "η": 0.98}, "C_Q_MHz": {"r²SCAN": -6.73, "LAK": -7.01, "HSE06": -6.74}, "η": {"r²SCAN": 0.43, "LAK": 0.4, "HSE06": 0.45}}, {"nucleus": "¹¹⁵In of atom 13", "is": "the most changed metal within 4 Å", "neighbours": "O at 2.13, 2.17, 2.18, 2.19, 2.25 and 2.26 Å; nearest metal In at 2.99 Å", "from_the_defect_Å": 2.72, "in_the_perfect_film": "O at 2.11, 2.16, 2.18, 2.22, 2.22 and 2.27 Å; nearest metal In at 2.96 Å", "moved_from_there_Å": 0.14, "in_the_perfect_film_in_r²SCAN": {"C_Q_MHz": -171, "η": 0.75}, "C_Q_MHz": {"r²SCAN": 140, "LAK": 137, "HSE06": 144}, "η": {"r²SCAN": 0.69, "LAK": 0.72, "HSE06": 0.71}}], "other_atoms_within_4_Å": {"columns": "the atom (and its neighbours), its distance from the defect in Å, C_Q in MHz in the perfect film in r²SCAN, the same here in r²SCAN, LAK and HSE06, and η here in r²SCAN", "rows": ["Zn 64 (4 O) 2.50 -24.5 -20.9 -21.3 -21.9 0.75", "O 88 (InGaZn) 2.61 5.44 5.60 5.16 5.81 0.48", "Zn 43 (5 O, was 4 O) 2.65 32.1 -30.8 -31.3 -31.9 0.58", "O 132 (InGaZn) 2.75 5.03 5.09 4.69 5.35 0.23", "O 105 (InGaZn) 2.76 4.23 4.06 3.70 4.30 0.24", "O 92 (In2Zn2) 2.77 -3.02 -3.11 -3.05 -3.20 0.53", "In 16 (6 O) 2.82 170 189 189 197 0.36", "Ga 23 (4 O) 2.92 20.7 18.8 18.7 19.5 0.46", "Zn 62 (4 O) 3.06 23.6 20.8 21.2 21.4 0.40", "O 93 (InGaZn2) 3.24 3.19 2.58 2.51 2.69 0.86", "O 144 (In3, was In3Zn) 3.25 -3.41 3.93 3.63 4.17 0.86", "O 73 (InGaZn2) 3.32 -3.02 -2.96 -2.82 -3.13 0.37", "O 107 (InZn2) 3.42 -1.50 -2.33 -2.12 -2.51 0.65", "O 86 (GaZn3) 3.74 -2.47 -2.67 -2.53 -2.80 0.61", "Ga 24 (4 O) 3.81 13.5 12.8 12.9 13.4 0.57", "O 115 (In3Zn) 3.89 -2.98 -2.94 -2.78 -3.14 0.41", "In 11 (5 O) 3.90 179 243 241 258 0.63"]}, "run_times": ["r²SCAN ground state, with core levels and field gradients, in VASP, 2 runs (162 to 163 atoms): 636 to 904 s each on 16 vCPUs (AMD EPYC, Intel Xeon).", "LAK ground state, with core levels and field gradients, in VASP (163 atoms): 874 s on 16 vCPUs (AMD EPYC).", "HSE06 ground state, with core levels and field gradients, in VASP (163 atoms): 2,478 s on 16 vCPUs (Intel Xeon)."]}